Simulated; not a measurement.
{"formula": "GeTe", "space_group": "Pmmn", "property": "band gap", "method": {"name": "HSE06, without phonons or spin–orbit coupling, but for the values that name the coupling", "program": "dft"}, "notes": ["HSE06's band edges were sought on its k-mesh, at points where the ground state's bands lie at or near their edges, and where its own levels pointed to a narrower gap. So a place that symmetry doesn't fix is usually taken from those bands, and is only rough.", "The change that spin–orbit coupling makes to the gap is from HSE06 made self-consistent with it.", "Coordinates of k are in the reciprocal axes of the conventional cell."], "caution": "The crystal's structure or ground state is in some doubt; see the notes after the results.", "structure": {"origin_choice": 2, "cell": {"a": 4.188, "b": 5.954, "c": 4.285}, "sites": [["Ge", "2a", 0.25, 0.25, 0.1928], ["Te", "2b", 0.25, 0.75, 0.2515]], "relaxed_in": "r²SCAN+rVV10", "starting_structure": "a calculated one from the Alexandria database"}, "values": {"band_gap_eV": 0.51, "gap_type": "direct", "valence_top_at": "near k = (0, 0.42, 0.5)", "conduction_bottom_at": "near k = (0, 0.42, 0.5)", "least_direct_gap_eV": 0.51, "band_gap_with_spin_orbit_eV": 0.46, "gap_type_with_spin_orbit": "indirect, but nearly direct", "least_direct_gap_with_spin_orbit_eV": 0.47}, "measured": ["Measured on GeTe (amorphous): optical gap 0.5 eV (300 K, photon energy where absorption coefficient is 100 cm-1, optical absorption).", "Measured on GeTe (amorphous): optical gap 0.7 eV (298 K, Tauc extrapolation, optical absorption).", "Measured on GeTe (R3m): optical gap 0.8 eV (crystalline, approximate absorption edge, probably Burstein-shifted above the true gap)."], "ground_state": {"method": "r²SCAN+rVV10", "program": "dft", "energy_above_hull_meV_per_atom": 46, "band_gap_eV": 0.23, "band_gap_with_spin_orbit_eV": 0.2, "magnetic_order": "none"}, "notes_on_the_results": {"notes": ["The coupling changes the ground state's gap, and its direct gaps on average, by so little that the bands are taken not to be inverted by it.", "The remaining notes are on the crystal's structure and ground state.", "The crystal lies 46 meV per atom above another structure of this formula, one from Alexandria in space group R-3m, whose strongest bonds, judged by their lengths, form layers.", "Another structure of this formula, one from the Materials Project in space group R3m, lies 21 meV per atom below the crystal."], "on_the_method": {"known_error": "In our tests on 27 semiconductors to which it gave under 1 eV, HSE06 missed the measured gap by 0.2 eV on average."}}, "run_times": {"this_property": ["HSE06 single point with band energies, 4 runs (4 atoms, 245 k-points): from 23 s (bands at 11 k-points) to 30 s (bands at 18 k-points) on 16 vCPUs (AMD EPYC), summing to 1.8 min.", "HSE06+SOC single point with band energies, 5 runs (4 atoms, 245 k-points): from 2.8 min (bands at 3 k-points) to 4.2 min (bands at 18 k-points) on 16 vCPUs (AMD EPYC), summing to 16 min.", "Together these used 4.8 vCPU-hours."]}}